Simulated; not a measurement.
{"formula": "Sc4CoRh3", "space_group": "P4/mmm", "property": "relaxed structure and formation energy", "method": {"name": "r²SCAN", "program": "dft", "known_error": "On magnetic metals in our tests, it missed measured formation enthalpies by 0.08 eV per atom and volumes by 2% on average. Its competing phases and elements may have used any of our builds. Put on one zero, their energies agreed within 0.13 meV per atom in nine of ten, but about one magnetic run in fifty ended in another state."}, "notes": ["A learned potential took the relaxation's first steps, and DFT finished it. No distortion of lower symmetry was looked for, except any that an order of spins or orbitals brings, so the crystal may be unstable against one.", "The hull is built from a list of measured and predicted phases of these elements, in the same method. Most of those were relaxed by a learned potential and then loosely by DFT, which in a few left the potential's cell as it was.", "In our tests the cohesive energies of 22 transition metals missed by 0.4 eV per atom on average, and a compound carries its elements' errors in proportion.", "The states at the Fermi level are averaged over about 0.1 eV.", "A label such as Sc1 counts that element's sites, in the structure's order.", "The formation energy is relative to hcp Sc (ferromagnetic in r²SCAN, unlike the real metal; the moments lower that metal by about 40 meV per Sc atom), ferromagnetic fcc Co (lower in r²SCAN than its usual form) and fcc Rh.", "r²SCAN puts the magnetic metals Cr, Fe and Co too low in energy beside many of their compounds, so one that has been made can seem unstable, most of all where that element is among its competing phases. In our tests, the formation energies of CoSb, Co₂P, Zr₂Co, HfCo₂, FeGe, FeSi and Cr₃Si lay about 0.1 to 0.2 eV per atom above measured ones, but those of Pt's alloys with Cr or Fe (CrPt₃, FePt, FePt₃ and Fe₃Pt) lay about as far below.", "r²SCAN can give a metal moments that are too large, or that the real one lacks, and can choose the wrong order."], "caution": "Some of these results are doubtful; see the notes after them.", "structure": {"cell": {"a": 3.192, "c": 12.792}, "sites": [["Sc", "2g", 0, 0, 0.1203], ["Sc", "2g", 0, 0, 0.3734], ["Co", "1c", 0.5, 0.5, 0], ["Rh", "1d", 0.5, 0.5, 0.5], ["Rh", "2h", 0.5, 0.5, 0.2483]], "relaxed_in": "r²SCAN", "before_relaxation": {"source": "a guess, made by putting other elements into another crystal's structure, and relaxing or resizing it with learned potentials", "space_group": "P4/mmm", "cell": {"a": 3.206, "c": 12.792}, "sites": [["Sc", "2g", 0, 0, 0.1203], ["Sc", "2g", 0, 0, 0.3734], ["Co", "1c", 0.5, 0.5, 0], ["Rh", "1d", 0.5, 0.5, 0.5], ["Rh", "2h", 0.5, 0.5, 0.2482]]}}, "values": {"formation_energy_eV_per_atom": -0.882, "energy_above_hull_meV_per_atom": 0, "cohesive_energy_eV_per_atom": 5.53, "band_gap_eV": 0.0, "states_at_fermi_level_per_eV_per_atom": 0.29, "unenhanced_sommerfeld_coefficient_mJ_per_K2_per_mol_of_atoms": 0.68, "density_g_per_cm3": 6.97, "volume_Å3_per_atom": 16.29, "magnetic_order": "ferromagnetic", "kind_of_order_is_decided_in_this_method": false, "net_moment_μB_per_formula_unit": 0.39, "dimensions_of_bonding": 3, "is_polar": false, "nearest_neighbours_Å": {"Sc–Co": 2.73, "Sc–Rh": 2.77}, "neighbours": {"Sc1": "4 Co at 2.73 Å, 4 Rh at 2.79 Å and 6 Sc (1 at 3.08, 4 at 3.19 and 1 at 3.24 Å)", "Sc2": "8 Rh (4 at 2.77 and 4 at 2.78 Å) and 6 Sc (4 at 3.19 and 2 at 3.24 Å)", "Co": "8 Sc at 2.73 Å, 2 Rh at 3.18 Å and 4 Co at 3.19 Å", "Rh1": "8 Sc at 2.78 Å and 6 Rh (4 at 3.19 and 2 at 3.22 Å)", "Rh2": "8 Sc (4 at 2.77 and 4 at 2.79 Å), 1 Co at 3.18 Å and 5 Rh (4 at 3.19 and 1 at 3.22 Å)"}, "lowest_mixture_of_other_formulas": [{"formula": "Sc3CoRh2", "space_group": "P4/mmm", "share_of_atoms": 0.75, "formation_energy_eV_per_atom": -0.818, "structure_is_from": "Alexandria"}, {"formula": "ScRh", "space_group": "Pm-3m", "share_of_atoms": 0.25, "formation_energy_eV_per_atom": -1.075, "structure_is_from": "the Materials Project"}], "energy_above_that_mixture_meV_per_atom": 0}, "notes_on_the_results": {"notes": ["Another structure of this formula, one from Alexandria in space group Pmmm, lies 7 meV per atom above the crystal.", "The relaxed crystal is itself among the listed phases, one built by analogy with a form of Sc₄CoPd₃.", "The magnetic order is undecided, since the lowest states are too close to rank with confidence.", "Its electrons could fill whole bands, but these overlap the next by at least 1.06 eV."]}, "run_times": {"relaxation_and_ground_state": ["The learned potential PET-OMat, first guess at the structure, which DFT may not use (8 atoms): 16 s on 4 vCPUs (AMD EPYC).", "r²SCAN single point (8 atoms, 64 k-points, spin-polarised): 11 s on 4 vCPUs (AMD EPYC).", "r²SCAN relaxation, 5 runs (spin-polarised): from 12 s (8 atoms, 256 k-points, 5 steps) to 78 s (32 atoms, 128 k-points, 5 steps) on 16 vCPUs (AMD EPYC), summing to 2.5 min.", "r²SCAN single point, 7 runs: from 8 s (8 atoms, 324 k-points, light settings) to 42 s (8 atoms, 676 k-points, spin-polarised) on 4 vCPUs (AMD EPYC), summing to 2.6 min.", "r²SCAN single point, 9 runs (spin-polarised): from 11 s (16 atoms, 216 k-points, light settings) to 63 s (32 atoms, 242 k-points) on 16 vCPUs (AMD EPYC), summing to 4.0 min.", "r²SCAN single point with band energies (8 atoms, 968 k-points, bands at 202 k-points, spin-polarised): 18 s on 16 vCPUs (AMD EPYC).", "Together these used 2.0 vCPU-hours."]}}